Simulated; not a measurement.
{"formula": "Ba5PbI4", "space_group": "I4/m", "property": "optical response and colour of a metal", "method": {"name": "r²SCAN+rVV10", "program": "dft", "known_error": "In our tests on 21 metals, its reflectance near 633 nm missed the measured one by 4 percentage points in the median, but by 19 to 28 in copper, TiN and AuAl₂, and in an earlier test by 38 in VN."}, "notes": ["The spectrum is that of independent particles, without local fields or spin–orbit coupling. The free electrons' damping isn't calculated, but taken as 0.1 eV. The transitions between bands are smeared by 0.1 eV, and their lifetimes, which would smooth peaks and dips, are left out.", "A reflectance is a flat surface's at normal incidence, and the colour is that of its mirror reflection in daylight. They and ε are means over polarisations. The film is free-standing and has that mean ε, and the sunlight is AM1.5G. The sphere is far smaller than the wavelength, and a value for a range is a mean over photon energy.", "The lowest plasmon is taken as the first energy at which ε₁ rises through zero with an ε₂ under 2, or under 5 if that zero is sharp. The strongest peak of energy loss can lie far higher. Over 8 eV ε₁ often grazes zero, so the plasmon can be many eV wide, and another zero could have counted. Its energy hasn't been tested against measurement."], "structure": {"cell": {"a": 11.126, "c": 7.003}, "sites": [["Ba", "2a", 0, 0, 0], ["Ba", "8h", 0.2135, 0.3995, 0], ["Pb", "2b", 0, 0, 0.5], ["I", "8h", 0.0951, 0.6937, 0]], "relaxed_in": "r²SCAN+rVV10", "starting_structure": "a calculated one from the Alexandria database"}, "values": {"unscreened_plasma_energy_of_free_electrons_eV": 2.77, "least_unscreened_plasma_energy_over_polarisations_eV": 2.59, "polarisation_of_plasmon_and_onset": "along c", "lowest_plasmon_eV": 10.01, "interband_onset_eV": null, "reflectance_percent": {"450 nm": 20, "550 nm": 22, "633 nm": 27, "650 nm": 28}, "permittivity_at_633_nm": {"ε1": 1.3, "ε2": 5.1}, "interband_ε2": {"0.5 eV": 9.2, "0.75 eV": 3.0, "1 eV": 2.5, "1.25 eV": 4.9, "1.5 eV": 5.8, "2 eV": 4.9, "3 eV": 3.2, "5 eV": 2.1}, "colour_CIELAB": {"L*": 55, "a*": 2, "b*": 5, "C*": 5}, "sunlight_absorbed_by_an_opaque_piece_percent": 68, "daylight_through_a_10_nm_film_percent": 64, "width_of_hyperbolic_range_eV": 0.0, "absorption_of_a_small_sphere_in_water_um2_per_um3": {"400 to 700 nm": 25, "700 to 1350 nm": 16}, "mean_interband_ε2_from_800_to_2500_nm": 4.3}, "ground_state": {"method": "r²SCAN+rVV10", "program": "dft", "energy_above_hull_meV_per_atom": 0, "magnetic_order": "none"}, "notes_on_the_results": {"notes": ["The free electrons' plasma energy is 2.77 eV (2.6 across c and 3.1 along c). The plasmon is given for light polarised along c, where the crystal conducts best. That polarisation's ε₁ first rises through zero at 1.04 eV, but with an ε₂ of 3.7 that is too damped to count as a plasmon. With such a loss a zero counts only if its width is under a fifth of its energy, and this one's width is 0.42 eV. The lowest zero that is sharp, or has little loss, is the plasmon at 10.01 eV.", "Up to 8 eV, the mean ε₂ of the transitions between bands has local peaks of 6.1 at 1.6 eV, 2.7 at 4.4 eV and 5.3 at 6.8 eV. For light polarised along c, the ε₂ of the transitions between bands is already over 1 at 0.3 eV, the lowest energy that is looked at, so no onset is given. A clear window, in which it stays under 1 just above the plasmon, is looked for only where the plasmon lies under 5 eV.", "Between 0.5 and 5 eV, a small sphere of it in water absorbs with its most prominent peak at 0.93 eV, where its cross-section for each volume is 32 μm² per μm³ and ε is −2.9 + 2.7i for the polarisation that absorbs most. The sphere's plasmon needs ε₁ near −3.5 and a small ε₂.", "From 7.78 eV to 7.96 eV, ε₁ is negative for one polarisation and positive for another, and that is the widest of several such stretches. But to count as hyperbolic it has to be larger in size than ε₂ in both, and no such range is 0.05 eV wide. Within that stretch it comes nearest at 7.88 eV, where ε is −0.86 + 4.2i across c and 0.33 + 4.4i along c."]}, "run_times": {"this_property": ["r²SCAN+rVV10 single point with independent-particle optics (10 atoms, 160 k-points, 80-point k-mesh for the optics, 207 bands, k·p interpolation between the k-points): 34 s on 16 vCPUs (AMD EPYC)."]}}